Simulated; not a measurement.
{"formula": "MgAl3", "space_group": "I4/mmm", "property": "plasma frequency and Fermi velocity", "method": {"name": "r²SCAN", "program": "The DFT code and BoltzTraP2 26.3.1", "known_error": "In our tests on 28 metals, its plasma frequencies missed the measured ones by 13% in the median and were mostly too high, most of all in the magnets Fe and FeSn, at 1.7 and 2.6 times the measured."}, "notes": ["BoltzTraP2 interpolated the bands from 657 irreducible k-points. The sums over the Fermi surface are at 300 K, without spin–orbit coupling. The plasma frequency is Drude's, unscreened. All electrons are taken to have one mean free path λ, which isn't calculated. Correlations that make electrons heavier are left out."], "structure": {"cell": {"a": 4.095, "c": 8.27}, "sites": [["Mg", "2a", 0, 0, 0], ["Al", "2b", 0, 0, 0.5], ["Al", "4d", 0, 0.5, 0.25]], "relaxed_in": "r²SCAN", "starting_structure": "a calculated one from the Materials Project"}, "values": {"plasma_frequency_eV": 9.96, "rms_fermi_velocity_1e5_m_per_s": 13.4, "resistivity_times_mean_free_path_1e-16_ohm_m2": 6.84, "lowest_plasma_frequency_eV": 9.88, "highest_plasma_frequency_eV": 10.12, "resistivity_times_mean_free_path_along_best_axis_1e-16_ohm_m2": 6.81, "resistivity_times_mean_free_path_along_worst_axis_1e-16_ohm_m2": 6.86}, "ground_state": {"method": "r²SCAN", "program": "dft", "energy_above_hull_meV_per_atom": 28, "magnetic_order": "none"}, "notes_on_the_results": {"notes": ["The plasma frequency is 9.88 eV in the ab plane and 10.12 along c, with a root mean square of 9.96. On their own k-mesh, these sums have 0.37 states per eV and atom at the Fermi level.", "The resistivity times λ is 6.86 × 10⁻¹⁶ Ω m² in the ab plane and 6.81 along c, with a harmonic mean of 6.84.", "The remaining notes are on the crystal's structure and ground state.", "Another structure of this formula, one built by analogy with a form of MgGa₃, in space group Pm-3m, lies 10 meV per atom below the crystal."]}, "run_times": {"this_property": ["r²SCAN single point with band energies, 5 runs (4 atoms, 600 k-points): from 6 s (bands at 105 k-points) to 14 s (bands at 320 k-points) on 4 vCPUs, summing to 44 s.", "BoltzTraP2, band interpolation and Boltzmann transport, 3 runs (4 atoms, 5 bands): from 8 s (105 irreducible k-points) to 15 s (657 irreducible k-points) on 4 vCPUs (AMD EPYC), summing to 36 s.", "Together these used 5.3 vCPU-minutes."]}}